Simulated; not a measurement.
{"formula": "C6H11Cl13N2Zn6", "space_group": "C2", "property": "electric field gradients and quadrupole couplings", "method": {"name": "r²SCAN+rVV10", "program": "dft", "known_error": "In our tests on 74 crystals, 83 quadrupole couplings of various elements lay typically 10% from the measured ones, and within 25% four times in five, though small ones can be far off."}, "notes": ["The gradients are for atoms at rest. Vzz is the tensor's principal value of largest size. A coupling is the size of eQVzz/h, for the isotope's tabulated quadrupole moment Q (Stone, IAEA, INDC(NDS)-0833, 2021). A site's number counts its element's sites in the structure's order.", "Our tests had no ²H, and no ¹⁴N in a molecule. Where water or a CH₃, NH₃ or NH₄ group turns, a measured coupling is an average, and can be far smaller.", "The remaining notes are on the crystal's structure and ground state.", "The gap in r²SCAN+rVV10 is typically 20 to 30% too narrow, by our tests."], "caution": "Some of these results are doubtful; see the notes after them.", "values": {"sites": {"N1": {"Vzz_1e21_V_per_m2": -3.94, "asymmetry": 0.16, "isotope": "14N", "quadrupole_coupling_size_MHz": 1.95, "highest_NQR_line_MHz": 1.54}, "N2": {"Vzz_1e21_V_per_m2": -4.35, "asymmetry": 0.05, "isotope": "14N", "quadrupole_coupling_size_MHz": 2.15, "highest_NQR_line_MHz": 1.64}, "H1": {"Vzz_1e21_V_per_m2": 2.8, "asymmetry": 0.04, "isotope": "2H", "quadrupole_coupling_size_MHz": 0.194, "highest_NQR_line_MHz": 0.147}, "H2": {"Vzz_1e21_V_per_m2": 2.85, "asymmetry": 0.12, "isotope": "2H", "quadrupole_coupling_size_MHz": 0.197, "highest_NQR_line_MHz": 0.154}, "H3": {"Vzz_1e21_V_per_m2": 2.78, "asymmetry": 0.04, "isotope": "2H", "quadrupole_coupling_size_MHz": 0.192, "highest_NQR_line_MHz": 0.146}, "H4": {"Vzz_1e21_V_per_m2": 2.94, "asymmetry": 0.1, "isotope": "2H", "quadrupole_coupling_size_MHz": 0.203, "highest_NQR_line_MHz": 0.157}, "H5": {"Vzz_1e21_V_per_m2": 2.74, "asymmetry": 0.07, "isotope": "2H", "quadrupole_coupling_size_MHz": 0.189, "highest_NQR_line_MHz": 0.145}, "H6": {"Vzz_1e21_V_per_m2": 2.91, "asymmetry": 0.1, "isotope": "2H", "quadrupole_coupling_size_MHz": 0.201, "highest_NQR_line_MHz": 0.156}, "H7": {"Vzz_1e21_V_per_m2": 2.82, "asymmetry": 0.03, "isotope": "2H", "quadrupole_coupling_size_MHz": 0.195, "highest_NQR_line_MHz": 0.148}, "H8": {"Vzz_1e21_V_per_m2": 2.66, "asymmetry": 0.09, "isotope": "2H", "quadrupole_coupling_size_MHz": 0.184, "highest_NQR_line_MHz": 0.142}, "H9": {"Vzz_1e21_V_per_m2": 2.77, "asymmetry": 0.09, "isotope": "2H", "quadrupole_coupling_size_MHz": 0.192, "highest_NQR_line_MHz": 0.148}, "H10": {"Vzz_1e21_V_per_m2": 2.68, "asymmetry": 0.07, "isotope": "2H", "quadrupole_coupling_size_MHz": 0.185, "highest_NQR_line_MHz": 0.142}, "H11": {"Vzz_1e21_V_per_m2": 2.71, "asymmetry": 0.08, "isotope": "2H", "quadrupole_coupling_size_MHz": 0.187, "highest_NQR_line_MHz": 0.144}, "Zn1": {"Vzz_1e21_V_per_m2": 2.08, "asymmetry": 0.16, "isotope": "67Zn", "quadrupole_coupling_size_MHz": 6.14, "highest_NQR_line_MHz": 1.83}, "Zn2": {"Vzz_1e21_V_per_m2": 1.78, "asymmetry": 0.22, "isotope": "67Zn", "quadrupole_coupling_size_MHz": 5.26, "highest_NQR_line_MHz": 1.56}, "Zn3": {"Vzz_1e21_V_per_m2": -3.79, "asymmetry": 0.45, "isotope": "67Zn", "quadrupole_coupling_size_MHz": 11.2, "highest_NQR_line_MHz": 3.23}, "Zn4": {"Vzz_1e21_V_per_m2": -3.9, "asymmetry": 0.44, "isotope": "67Zn", "quadrupole_coupling_size_MHz": 11.5, "highest_NQR_line_MHz": 3.33}, "Zn5": {"Vzz_1e21_V_per_m2": -2.92, "asymmetry": 0.51, "isotope": "67Zn", "quadrupole_coupling_size_MHz": 8.6, "highest_NQR_line_MHz": 2.47}, "Zn6": {"Vzz_1e21_V_per_m2": -3.38, "asymmetry": 0.31, "isotope": "67Zn", "quadrupole_coupling_size_MHz": 9.97, "highest_NQR_line_MHz": 2.94}, "C1": {"Vzz_1e21_V_per_m2": -1.55, "asymmetry": 0.5}, "C2": {"Vzz_1e21_V_per_m2": -2.47, "asymmetry": 0.49}, "C3": {"Vzz_1e21_V_per_m2": 1.03, "asymmetry": 0.09}, "C4": {"Vzz_1e21_V_per_m2": -2.63, "asymmetry": 0.43}, "C5": {"Vzz_1e21_V_per_m2": 4.12, "asymmetry": 0.15}, "C6": {"Vzz_1e21_V_per_m2": 4.13, "asymmetry": 0.06}, "Cl1": {"Vzz_1e21_V_per_m2": -10.6, "asymmetry": 0.61, "Vzz_axis": "along c", "isotope": "35Cl", "quadrupole_coupling_size_MHz": 21.0, "highest_NQR_line_MHz": 11.2}, "Cl2": {"Vzz_1e21_V_per_m2": -10.3, "asymmetry": 0.43, "Vzz_axis": "along c", "isotope": "35Cl", "quadrupole_coupling_size_MHz": 20.4, "highest_NQR_line_MHz": 10.5}, "Cl3": {"Vzz_1e21_V_per_m2": -12.5, "asymmetry": 0.63, "Vzz_axis": "at 90° to its shortest bond (to Zn)", "isotope": "35Cl", "quadrupole_coupling_size_MHz": 24.8, "highest_NQR_line_MHz": 13.2}, "Cl4": {"Vzz_1e21_V_per_m2": -12.7, "asymmetry": 0.59, "Vzz_axis": "at 89° to its shortest bond (to Zn)", "isotope": "35Cl", "quadrupole_coupling_size_MHz": 25.2, "highest_NQR_line_MHz": 13.3}, "Cl5": {"Vzz_1e21_V_per_m2": 10.2, "asymmetry": 0.89, "Vzz_axis": "towards a neighbouring Zn", "isotope": "35Cl", "quadrupole_coupling_size_MHz": 20.2, "highest_NQR_line_MHz": 11.4}, "Cl6": {"Vzz_1e21_V_per_m2": 10.4, "asymmetry": 0.85, "Vzz_axis": "at 13° to its shortest bond (to Zn)", "isotope": "35Cl", "quadrupole_coupling_size_MHz": 20.5, "highest_NQR_line_MHz": 11.4}, "Cl7": {"Vzz_1e21_V_per_m2": -12.3, "asymmetry": 0.57, "Vzz_axis": "at 89° to its shortest bond (to Zn)", "isotope": "35Cl", "quadrupole_coupling_size_MHz": 24.2, "highest_NQR_line_MHz": 12.8}, "Cl8": {"Vzz_1e21_V_per_m2": -12.7, "asymmetry": 0.49, "Vzz_axis": "at 90° to its shortest bond (to Zn)", "isotope": "35Cl", "quadrupole_coupling_size_MHz": 25.1, "highest_NQR_line_MHz": 13.0}, "Cl9": {"Vzz_1e21_V_per_m2": -11.5, "asymmetry": 0.9, "Vzz_axis": "at 89° to its shortest bond (to Zn)", "isotope": "35Cl", "quadrupole_coupling_size_MHz": 22.8, "highest_NQR_line_MHz": 12.8}, "Cl10": {"Vzz_1e21_V_per_m2": 11.4, "asymmetry": 0.95, "Vzz_axis": "at 30° to its shortest bond (to Zn)", "isotope": "35Cl", "quadrupole_coupling_size_MHz": 22.5, "highest_NQR_line_MHz": 12.8}, "Cl11": {"Vzz_1e21_V_per_m2": -11.4, "asymmetry": 0.65, "Vzz_axis": "at 89° to its shortest bond (to Zn)", "isotope": "35Cl", "quadrupole_coupling_size_MHz": 22.4, "highest_NQR_line_MHz": 12.0}, "Cl12": {"Vzz_1e21_V_per_m2": -11.5, "asymmetry": 0.72, "Vzz_axis": "at 88° to its shortest bond (to Zn)", "isotope": "35Cl", "quadrupole_coupling_size_MHz": 22.7, "highest_NQR_line_MHz": 12.3}, "Cl13": {"Vzz_1e21_V_per_m2": 9.33, "asymmetry": 0.83, "Vzz_axis": "towards a neighbouring Zn", "isotope": "35Cl", "quadrupole_coupling_size_MHz": 18.4, "highest_NQR_line_MHz": 10.2}, "Cl14": {"Vzz_1e21_V_per_m2": 9.4, "asymmetry": 0.73, "Vzz_axis": "towards a neighbouring Zn", "isotope": "35Cl", "quadrupole_coupling_size_MHz": 18.6, "highest_NQR_line_MHz": 10.1}}}, "structure": {"cell": {"a": 16.569, "b": 9.128, "c": 17.616, "beta": 108.12}, "sites": [["N", "4c", 0.0259, 0.0023, 0.2517], ["N", "4c", 0.0389, 0.209, 0.7528], ["H", "4c", -0.0025, 0.7467, 0.1682], ["H", "4c", 0.0182, 0.0676, 0.6508], ["H", "4c", 0.0564, 0.7384, 0.7597], ["H", "4c", 0.0487, 0.0167, 0.1382], ["H", "4c", 0.0306, 0.3971, 0.683], ["H", "4c", 0.0356, 0.2809, 0.8678], ["H", "4c", 0.036, 0.631, 0.252], ["H", "4c", 0.0713, 0.851, 0.3423], ["H", "4c", 0.1058, 0.4046, 0.7801], ["H", "4c", 0.1251, 0.8559, 0.2703], ["H", "4c", 0.1284, 0.2984, 0.7049], ["Zn", "4c", 0.1112, 0.4706, 0.5314], ["Zn", "4c", 0.115, 0.6504, 0.0399], ["Zn", "4c", 0.2128, 0.3299, 0.1501], ["Zn", "4c", 0.1997, 0.7933, 0.6439], ["Zn", "4c", 0.2236, 0.99, 0.0294], ["Zn", "4c", 0.2232, 0.1298, 0.5266], ["C", "4c", 0.0117, 0.0893, 0.7089], ["C", "4c", 0.0224, 0.0675, 0.1804], ["C", "4c", 0.0061, 0.7365, 0.2319], ["C", "4c", 0.0184, 0.1975, 0.8224], ["C", "4c", 0.0625, 0.858, 0.2784], ["C", "4c", 0.0784, 0.3354, 0.7283], ["Cl", "2a", 0, 0.8042, 0], ["Cl", "2b", 0, 0.3084, 0.5], ["Cl", "4c", 0.0911, 0.4755, 0.1205], ["Cl", "4c", 0.0773, 0.6501, 0.6043], ["Cl", "4c", 0.1319, 0.949, 0.5219], ["Cl", "4c", 0.1371, 0.175, 0.0324], ["Cl", "4c", 0.1347, 0.5463, 0.9303], ["Cl", "4c", 0.1364, 0.5668, 0.4229], ["Cl", "4c", 0.1898, 0.2021, 0.3963], ["Cl", "4c", 0.1829, 0.9202, 0.8991], ["Cl", "4c", 0.2223, 0.7954, 0.1117], ["Cl", "4c", 0.2214, 0.3315, 0.6039], ["Cl", "4c", 0.2483, 0.134, 0.231], ["Cl", "4c", 0.223, 0.99, 0.7242]], "relaxed_in": "r²SCAN+rVV10", "starting_structure": "a measured one from the Crystallography Open Database"}, "ground_state": {"method": "r²SCAN+rVV10", "program": "dft", "energy_above_hull_meV_per_atom": 89, "magnetic_order": "none"}, "notes_on_the_results": {"notes": ["By Löwdin's projections, Cl3's p orbital along the axis of Vzz holds 1.98 electrons, and the two across it 1.83 each on average; Cl4's p orbital along the axis of Vzz holds 1.98 electrons, and the two across it 1.83 each on average; Cl8's p orbital along the axis of Vzz holds 1.98 electrons, and the two across it 1.83 each on average. These counts move charge from anions to cations, so they compare only between sites with like neighbours, and to about 0.03 electron. In our tests an imbalance of under 0.2 electron followed the gradient poorly.", "Where the asymmetry is near 1, Vzz's sign and axis say little."]}, "run_times": {"this_property": ["r²SCAN+rVV10 single point with electric field gradients (76 atoms, 32 k-points): 92 s on 16 vCPUs (Intel Xeon).", "r²SCAN+rVV10 single point (76 atoms, 32 k-points): 1.8 min on 16 vCPUs (AMD EPYC).", "Together these used 54 vCPU-minutes."]}}